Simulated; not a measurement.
{"material": "amorphous SiO₂/largely crystalline HfO₂ with an oxide layer of 75% Ba and 25% Rb", "family": "dipole layers between amorphous silica and largely crystalline hafnia", "design": {"dopant": "Ba", "codopant": "Rb", "share": 25}, "added_cations_1e14_per_cm2": {"Ba": 5.44, "Rb": 1.81}, "method": "Learned potentials made this structure. NEP89 quenched the two films, and PET-MAD relaxed them, and then, with every mass set to 25 u, melted the middle of the stack at 5000 K, held it at 3200 K for 4.5 ps, cooled it to 1400 K in 9 ps and then to 100 K, and relaxed it. r²SCAN at 500 eV (PAW, Γ point, dipole correction) then relaxed it for up to 12 steps, towards 0.12 eV/Å. Atoms tagged 0 stayed where the potentials put them, and those tagged 2 moved as one body. The undoped stacks' and crystalline oxides' values were calculated beforehand in the DFT code, with the same PAW files. A threshold shift is the vacuum step of a blank, which is the same stack with a layer of HfO₂, less this stack's.", "check_against_measurements": "This method missed its check: for six elements, differences between mean shifts were 0.32 V off, where 0.25 was allowed and predicting no change gives 0.44. That supports a large change's direction, and not its size. The other quantities are unchecked. No measured shift was compared for Ba. No measured shift was compared for Rb.", "limits": "There is no silicon channel, gate metal or fixed charge, and the layer was put at the interface by hand. The potentials have no explicit long-range electrostatics. PET-MAD's energies favour large dipoles more than r²SCAN's do, so it probably exaggerates differences between layers. The slab's free faces can set its gap. The melt's height is fixed by an assumed volume for each oxide, which the added thickness mostly repeats.", "note": "This is one small glass. Its step scatters from glass to glass by 0.6 to 1.2 V, depending on the layer, so only the mean of many is a prediction. A state's shares are as the DFT code divides it among the atoms, and another division would give other shares.", "zero_of_the_shifts": "The blank only adds HfO₂ to HfO₂, which should shift nothing, yet its vacuum step lies 0.26 ± 0.05 V from that of the stack with no layer, for an unknown cause. So the zero of these shifts is unsure by about that much, and those from the blank were mostly more negative than the measured ones.", "threshold_shift_of_all_cells_V": {"mean": -1.419, "standard_error": 0.091, "cells": 123, "mean_from_the_stack_with_no_layer": -1.155}, "r2SCAN": {"vacuum_step_hafnia_less_silica_eV": -0.458, "slab_gap_eV": 4.17, "highest_filled_state_shares": {"Si": 0.0, "O": 0.93, "Hf": 0.04, "Ba": 0.02, "Rb": 0.0}, "lowest_empty_state_shares": {"Si": 0.06, "O": 0.54, "Hf": 0.08, "Ba": 0.29, "Rb": 0.03}, "threshold_shift_V": -0.96, "largest_force_left_eV_per_angstrom": 0.108, "dopants": {"Ba": {"effective_coordination_number": 5.26, "oxygen_bond_angstrom": 2.685, "share_of_its_oxygens_on_Si": 0.5, "share_of_its_oxygens_on_Hf": 0.5}, "Rb": {"effective_coordination_number": 6.09, "oxygen_bond_angstrom": 2.842, "share_of_its_oxygens_on_Si": 0.33, "share_of_its_oxygens_on_Hf": 0.67}}, "Si_O_Si_bridges": 45, "oxygens_on_one_Si": 6, "O_O_bonds": 0}, "structure_from_the_learned_potentials": {"cell_angstrom": [10.5, 10.5, 30.0], "elements": "Si O O Si Si Si Si O O Si Si O Si O O O O O O Si O O Si O O O O Si O Si O Si O O O O O O Si O O O Si O Si O Si Si O Si O Si Si O O Si O O O O O O O Si O Si O O O O O O O O O Hf Hf Hf O O O Hf O Hf O Hf O Hf Hf Hf O O O Hf O O Hf Hf O O Hf Hf O O O Hf O O Hf O O Hf O O O O O Hf Hf O O Hf O O Hf O O Hf Hf O O O O O O O O O O O Hf O O O Ba O Ba Ba O Rb Ba O Ba O Ba O O Rb O", "tags": "000110000011010101110110011001011111011101001111100011011110010010101010121212222212222122112112112121211122111211212122112212222111211211211122111111111111111", "positions_angstrom": [[0.76, 0.581, 6.171], [4.452, 4.374, 8.337], [8.65, 3.185, 7.06], [4.883, 2.92, 11.669], [9.577, 4.8, 10.846], [4.683, 7.5, 6.87], [5.706, 1.906, 6.263], [0.191, 9.733, 6.877], [2.17, 0.05, 5.518], [8.631, 1.666, 6.471], [6.103, 7.489, 10.829], [4.49, 7.502, 10.612], [9.533, 9.768, 8.02], [2.9, 0.569, 14.349], [4.379, 6.017, 6.257], [0.994, 2.196, 13.546], [1.183, 1.844, 7.096], [1.668, 0.182, 11.39], [10.369, 3.89, 11.947], [8.59, 0.722, 13.102], [5.341, 3.475, 5.999], [5.775, 10.274, 9.651], [6.946, 5.088, 12.569], [3.704, 10.429, 7.773], [3.813, 7.754, 8.226], [4.405, 10.226, 11.906], [10.279, 6.273, 10.82], [9.352, 4.511, 7.664], [2.787, 3.875, 6.36], [2.581, 2.054, 13.874], [4.206, 8.718, 5.88], [10.218, 3.258, 13.48], [10.283, 10.017, 9.453], [7.373, 5.346, 14.06], [8.842, 2.307, 13.542], [7.031, 0.446, 12.626], [7.197, 1.58, 5.72], [6.566, 8.889, 11.486], [3.263, 4.302, 9.415], [6.154, 6.394, 12.025], [8.646, 0.603, 7.713], [3.997, 3.926, 10.786], [1.56, 3.396, 7.307], [2.054, 3.38, 8.853], [3.228, 7.29, 9.65], [3.22, 3.254, 14.656], [0.852, 7.353, 11.393], [3.205, 0.66, 11.322], [1.888, 7.989, 10.243], [7.62, 7.162, 8.019], [9.89, 1.242, 5.478], [4.726, 0.668, 8.803], [6.0, 10.495, 11.315], [5.778, 1.772, 11.064], [8.622, 8.436, 8.016], [0.124, 10.149, 11.018], [7.011, 7.004, 9.547], [3.564, 1.204, 9.85], [5.737, 3.885, 12.645], [9.582, 4.357, 9.26], [0.354, 4.46, 7.028], [10.491, 8.71, 11.753], [4.675, 0.869, 5.543], [4.265, 4.461, 6.712], [9.557, 0.573, 11.779], [3.661, 10.243, 6.148], [2.673, 5.77, 9.627], [8.454, 5.859, 7.435], [1.576, 6.936, 12.738], [5.608, 1.663, 7.88], [8.042, 4.768, 11.408], [6.298, 7.531, 7.132], [5.063, 4.974, 20.863], [6.684, 1.505, 24.52], [10.082, 6.975, 18.598], [5.246, 1.504, 22.994], [6.241, 1.356, 18.862], [0.002, 4.999, 22.99], [6.358, 10.253, 22.708], [9.129, 4.998, 24.458], [3.832, 6.759, 22.515], [10.496, 1.503, 22.991], [7.788, 4.848, 20.247], [5.244, 8.505, 23.0], [3.83, 10.257, 22.512], [7.831, 10.252, 24.092], [9.09, 3.244, 22.507], [3.52, 7.612, 16.983], [7.834, 6.752, 24.093], [7.835, 3.249, 24.09], [2.488, 1.558, 20.906], [1.57, 8.516, 16.874], [3.873, 8.509, 24.472], [3.691, 6.522, 20.421], [7.421, 6.869, 18.726], [9.084, 6.754, 22.508], [3.722, 10.401, 20.471], [8.81, 10.191, 20.315], [1.432, 8.504, 24.519], [10.207, 5.05, 20.852], [2.581, 6.754, 24.097], [9.132, 3.332, 20.393], [6.367, 3.252, 22.699], [10.228, 1.47, 20.934], [10.166, 10.406, 18.711], [3.693, 3.217, 20.329], [1.118, 3.251, 22.699], [6.69, 5.0, 24.52], [1.085, 1.43, 19.435], [6.526, 1.375, 16.931], [7.722, 8.463, 20.644], [2.583, 3.252, 24.094], [5.041, 1.473, 20.837], [3.647, 8.11, 15.042], [1.11, 6.754, 22.706], [4.773, 8.499, 20.745], [1.108, 10.255, 22.706], [8.908, 6.766, 20.261], [2.579, 10.255, 24.096], [9.125, 8.504, 24.463], [7.334, 4.402, 17.384], [6.173, 8.474, 19.007], [3.874, 1.504, 24.469], [3.84, 3.25, 22.511], [6.317, 5.041, 18.904], [6.359, 6.755, 22.709], [1.438, 5.001, 24.52], [10.495, 8.504, 22.992], [5.25, 5.001, 22.996], [2.161, 10.171, 19.213], [3.228, 5.798, 16.505], [10.196, 2.88, 18.726], [9.081, 10.254, 22.506], [5.213, 3.215, 18.873], [4.896, 10.336, 18.868], [6.685, 8.503, 24.523], [2.46, 7.459, 19.109], [5.446, 8.44, 17.09], [1.432, 1.507, 24.521], [7.839, 1.708, 20.064], [0.818, 8.587, 18.733], [2.46, 2.695, 18.683], [3.878, 5.003, 24.465], [9.124, 1.498, 24.465], [5.671, 9.502, 14.729], [2.57, 4.896, 20.272], [1.289, 9.12, 14.323], [3.419, 5.739, 13.907], [7.454, 10.064, 18.764], [5.821, 3.452, 15.431], [8.695, 5.926, 16.071], [10.211, 4.201, 14.765], [8.955, 1.51, 16.55], [10.299, 8.564, 20.732], [1.322, 4.905, 18.019], [4.875, 6.569, 18.78], [3.453, 2.064, 12.305], [3.566, 1.192, 16.834], [8.924, 10.342, 14.402]]}, "structure_after_r2SCAN": {"cell_angstrom": [10.5, 10.5, 30.0], "elements": "Si O O Si Si Si Si O O Si Si O Si O O O O O O Si O O Si O O O O Si O Si O Si O O O O O O Si O O O Si O Si O Si Si O Si O Si Si O O Si O O O O O O O Si O Si O O O O O O O O O Hf Hf Hf O O O Hf O Hf O Hf O Hf Hf Hf O O O Hf O O Hf Hf O O Hf Hf O O O Hf O O Hf O O Hf O O O O O Hf Hf O O Hf O O Hf O O Hf Hf O O O O O O O O O O O Hf O O O Ba O Ba Ba O Rb Ba O Ba O Ba O O Rb O", "tags": "000110000011010101110110011001011111011101001111100011011110010010101010121212222212222122112112112121211122111211212122112212222111211211211122111111111111111", "positions_angstrom": [[0.76, 0.581, 6.171], [4.452, 4.374, 8.337], [8.65, 3.185, 7.06], [4.917, 2.886, 11.665], [9.555, 4.89, 10.792], [4.683, 7.5, 6.87], [5.706, 1.906, 6.263], [0.191, 9.733, 6.877], [2.17, 0.05, 5.518], [8.631, 1.666, 6.471], [6.107, 7.451, 10.822], [4.489, 7.443, 10.624], [9.533, 9.768, 8.02], [2.648, 0.632, 14.396], [4.379, 6.017, 6.257], [1.029, 2.224, 13.196], [1.183, 1.844, 7.096], [1.733, 0.17, 11.327], [10.406, 4.06, 11.88], [8.705, 0.76, 12.895], [5.341, 3.475, 5.999], [5.777, 10.255, 9.63], [7.002, 5.048, 12.544], [3.704, 10.429, 7.773], [3.813, 7.754, 8.226], [4.431, 10.2, 11.866], [10.195, 6.389, 10.735], [9.352, 4.511, 7.664], [2.787, 3.875, 6.36], [2.514, 2.099, 13.832], [4.206, 8.718, 5.88], [10.285, 3.272, 13.309], [10.351, 9.953, 9.404], [7.518, 5.314, 13.996], [8.895, 2.344, 13.347], [7.137, 0.416, 12.519], [7.197, 1.58, 5.72], [6.581, 8.85, 11.461], [3.271, 4.286, 9.424], [6.184, 6.366, 12.031], [8.646, 0.603, 7.713], [4.016, 3.903, 10.795], [1.56, 3.396, 7.307], [2.054, 3.38, 8.853], [3.228, 7.274, 9.641], [3.09, 3.339, 14.598], [0.846, 7.378, 11.33], [3.255, 0.662, 11.313], [1.889, 7.998, 10.181], [7.62, 7.162, 8.019], [9.89, 1.242, 5.478], [4.726, 0.668, 8.803], [6.022, 10.469, 11.297], [5.817, 1.753, 11.046], [8.622, 8.436, 8.016], [0.198, 10.16, 10.96], [7.005, 6.97, 9.536], [3.596, 1.246, 9.844], [5.782, 3.862, 12.627], [9.582, 4.357, 9.26], [0.354, 4.46, 7.028], [10.552, 8.755, 11.759], [4.675, 0.869, 5.543], [4.265, 4.461, 6.712], [9.603, 0.668, 11.537], [3.661, 10.243, 6.148], [2.677, 5.754, 9.639], [8.454, 5.859, 7.435], [1.624, 6.86, 12.608], [5.608, 1.663, 7.88], [8.022, 4.759, 11.319], [6.298, 7.531, 7.132], [5.811, 4.211, 20.459], [7.464, 0.754, 24.09], [10.878, 6.199, 18.199], [6.026, 0.752, 22.565], [6.96, 0.569, 18.422], [0.781, 4.248, 22.56], [7.138, 9.501, 22.278], [9.909, 4.247, 24.029], [4.612, 6.008, 22.085], [11.276, 0.752, 22.562], [8.582, 4.081, 19.919], [6.023, 7.754, 22.57], [4.61, 9.506, 22.082], [8.611, 9.501, 23.663], [9.87, 2.492, 22.077], [4.393, 7.136, 16.666], [8.614, 6.0, 23.663], [8.614, 2.497, 23.661], [3.24, 0.835, 20.434], [2.217, 7.733, 16.487], [4.652, 7.758, 24.042], [4.442, 5.771, 20.002], [8.222, 6.088, 18.443], [9.864, 6.002, 22.078], [4.47, 9.64, 20.037], [9.602, 9.51, 19.872], [2.212, 7.753, 24.09], [11.016, 4.314, 20.445], [3.361, 6.002, 23.667], [9.956, 2.597, 19.977], [7.147, 2.501, 22.269], [11.008, 0.729, 20.48], [10.938, 9.643, 18.309], [4.442, 2.474, 19.858], [1.897, 2.5, 22.27], [7.47, 4.248, 24.09], [1.867, 0.71, 18.937], [7.089, 0.691, 16.484], [8.539, 7.756, 20.238], [3.363, 2.5, 23.664], [5.801, 0.687, 20.369], [4.379, 7.996, 14.872], [1.89, 6.002, 22.277], [5.578, 7.766, 20.376], [1.888, 9.503, 22.276], [9.749, 6.008, 19.89], [3.359, 9.503, 23.666], [9.904, 7.752, 24.033], [8.055, 3.716, 17.017], [6.996, 7.722, 18.727], [4.654, 0.753, 24.039], [4.619, 2.499, 22.081], [7.091, 4.287, 18.629], [7.139, 6.003, 22.279], [2.217, 4.25, 24.09], [11.275, 7.753, 22.562], [6.03, 4.25, 22.566], [2.938, 9.461, 18.731], [4.161, 5.4, 16.027], [11.02, 2.219, 18.287], [9.86, 9.503, 22.076], [5.996, 2.488, 18.476], [5.628, 9.495, 18.417], [7.464, 7.751, 24.093], [3.323, 6.863, 18.724], [6.464, 7.601, 16.721], [2.212, 0.756, 24.091], [8.626, 1.042, 19.514], [1.585, 7.844, 18.356], [3.294, 1.911, 18.151], [4.658, 4.251, 24.035], [9.904, 0.747, 24.036], [6.843, 8.91, 14.573], [3.355, 4.163, 19.682], [1.63, 8.888, 14.311], [3.742, 5.759, 13.526], [8.193, 9.347, 18.38], [5.886, 3.166, 15.436], [9.029, 5.786, 15.987], [10.388, 4.038, 14.697], [9.434, 1.67, 16.143], [11.1, 7.797, 20.332], [2.179, 4.169, 17.279], [5.698, 5.845, 18.44], [3.537, 2.026, 12.338], [4.313, 0.198, 16.318], [9.167, 10.318, 14.101]]}, "run_times": ["melt and quench of 2 cells with the learned potential PET-MAD, 64 runs (159 atoms): 1,761 to 6,635 s each on 4 vCPUs (AMD EPYC, Intel Xeon).", "r²SCAN relaxation, 123 runs (159 atoms): 126 to 4,817 s each on 16 vCPUs (AMD EPYC, Intel Xeon).", "HSE06 single point, 4 runs (159 atoms): 655 to 1,001 s each on 16 vCPUs (Intel Xeon)."]}